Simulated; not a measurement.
{"material": "monolayer SnS₂ on Ti₃C₂Cl₂", "family": "contacts to monolayer semiconductors", "design": {"channel": "SnS2", "contact": "Ti3C2Cl2", "face": null}, "system": "monolayer SnS₂ on Ti₃C₂Cl₂", "channel": "SnS₂", "contact": "Ti₃C₂Cl₂", "contact_structure": "chlorine-ended MXene", "contact_face": "(0001)", "method": "One unstrained sheet on a slab of the contact, relaxed in r²SCAN+rVV10 by our DFT code, with 0.1 eV of Gaussian smearing, from a structure that the learned potential PET-MAD had chosen and relaxed. The free sheet's HSE06 band edges, with spin–orbit shifts from r²SCAN in VASP, are placed by the electrostatic potential at the sheet's innermost atoms. The values are the cells' weighted mean.", "check_against_measurements": {"summary": "Against published spectra of 18 monolayers on clean conductors (such as those of Bruix et al.), hole barriers were 0.20 eV off (root mean square, and 0.64 at worst), and the change from one channel to another 0.13 eV off, while three monolayer transistors' electron barriers (Xing et al. and Liu et al.) were 0.16 to 0.63 eV under the calculated ones. The change from one contact to another is much less sure: in those spectra it was 0.23 eV off, no better than predicting no change (0.20), and in devices, mostly of thicker flakes that were calculated as one sheet, it was 0.34 eV off against 0.42, a gain that rests on one laboratory's series, with only 5 of 14 large calculated changes measured at half their size or more. One more measured contact gave no result, as its relaxation didn't settle. A later comparison, with one spectrum each of MoSSe, WSSe, PtTe₂, phosphorene, arsenene and PbI₂ (such as that of Sakano et al.), was worse: their hole barriers were 0.38 eV off (0.73 for phosphorene), and a change of channel 0.41 eV, against 0.73 for predicting none. Beyond those, only the dichalcogenides of Mo and W, PtSe₂, InSe and GaSe were compared. The other properties, the metallic compounds and most of the other contacts weren't.", "properties": {"electron barrier": {"bar": "missed, with an error of 0.23 eV in a change of contact in spectra, against 0.20 for predicting no change, though it met the bar in devices and, over all the spectra, for a change of channel", "least_change_taken_as_resolved": "0.45 eV"}, "hole barrier": {"bar": "missed, with an error of 0.23 eV in a change of contact in spectra, against 0.20 for predicting no change, though it met the bar in devices and, over all the spectra, for a change of channel", "least_change_taken_as_resolved": "0.45 eV"}}, "failed": {"a barrier's change between two contacts, against spectra": "an error in a change of 0.23 eV, against a bar of 0.40 and 0.20 for predicting no change, though it beat that against devices"}}, "limits": "This is an ideal, clean and static contact to an undoped sheet, unlike a metal that is evaporated straight onto one. The free sheet's edges are moved rigidly, which leaves out the contact's screening of the gap and the mixing of their states. Barriers read from transistors can be far lower. Only pure Fe, Co and Ni have spin, and no charge density wave is looked for, though a contact's free top layer can relax into one. The sheet can shift one thin slab's work function by up to about 0.3 eV.", "definitions": "The electron barrier is the sheet's conduction edge less the Fermi level, and the hole barrier the Fermi level less its valence edge. The spacing is between the two facing planes of atoms. The work of separation parts the two without letting either relax.", "free_sheet": {"structure": "1T", "lattice_A": [3.655, 3.655], "ionisation_energy_eV": 7.399, "electron_affinity_eV": 4.935}, "values": {"electron_barrier_eV": 0.259, "hole_barrier_eV": 2.204, "work_function_of_slab_underside_eV": 4.504, "vacuum_level_change_on_adding_sheet_eV": 0.697, "rigid_work_of_separation_J_per_m2": 0.233, "spacing_between_outer_planes_A": 3.362}, "cells": [{"contact_thickness": "1 layer", "contact_strains": [-0.0024, -0.0024], "area_A2": 34.71, "weight": 1, "values": {"electron_barrier_eV": 0.259, "hole_barrier_eV": 2.204, "work_function_of_slab_underside_eV": 4.504, "vacuum_level_change_on_adding_sheet_eV": 0.697, "rigid_work_of_separation_J_per_m2": 0.233, "spacing_between_outer_planes_A": 3.362}, "largest_force_eV_per_A": 0.007, "structure_from_learned_potential": {"cell_A": [[-0.0, 6.331, 0.0], [-5.483, -3.165, 0.0], [0.0, 0.0, 28.339]], "symbols": ["Sn", "S", "S", "Sn", "S", "S", "Sn", "S", "S", "Cl", "Cl", "Cl", "Cl", "Ti", "Ti", "Ti", "Ti", "C", "C", "C", "C", "Ti", "Ti", "Ti", "Ti", "C", "C", "C", "C", "Ti", "Ti", "Ti", "Ti", "Cl", "Cl", "Cl", "Cl"], "positions_A": [[-4.326, -0.246, 19.874], [-4.326, 1.865, 21.337], [-2.496, 0.804, 18.4], [-0.67, -0.245, 19.875], [-0.672, 1.867, 21.337], [1.157, 0.81, 18.395], [-2.499, 2.922, 19.873], [-2.501, 5.03, 21.339], [-0.672, 3.98, 18.398], [0.004, 3.16, 15.035], [-2.744, 1.591, 15.029], [-0.006, -0.003, 15.043], [-2.741, -1.58, 15.043], [-4.57, 1.585, 13.342], [-1.827, 3.168, 13.342], [-4.568, -1.582, 13.344], [-1.828, 0.001, 13.344], [-3.656, -0.0, 12.297], [-0.914, 1.583, 12.297], [-3.656, 3.166, 12.296], [-0.914, 4.749, 12.295], [-0.0, 3.166, 11.022], [-2.742, 1.584, 11.022], [-0.001, 0.002, 11.022], [-2.742, -1.581, 11.022], [-4.569, 1.583, 9.748], [-1.828, 3.166, 9.748], [-4.569, -1.583, 9.748], [-1.828, 0.0, 9.748], [-3.655, 0.0, 8.701], [-0.914, 1.583, 8.701], [-3.655, 3.166, 8.701], [-0.914, 4.748, 8.701], [0.0, 3.166, 7.0], [-2.741, 1.583, 7.0], [0.0, 0.0, 7.0], [-2.741, -1.583, 7.0]]}, "structure_after_dft": {"cell_A": [[-0.0, 6.331, 0.0], [-5.483, -3.165, 0.0], [0.0, 0.0, 28.339]], "symbols": ["Sn", "S", "S", "Sn", "S", "S", "Sn", "S", "S", "Cl", "Cl", "Cl", "Cl", "Ti", "Ti", "Ti", "Ti", "C", "C", "C", "C", "Ti", "Ti", "Ti", "Ti", "C", "C", "C", "C", "Ti", "Ti", "Ti", "Ti", "Cl", "Cl", "Cl", "Cl"], "positions_A": [[-4.326, -0.248, 19.848], [-4.325, 1.863, 21.313], [-2.496, 0.803, 18.382], [-0.671, -0.247, 19.853], [-0.671, 1.866, 21.313], [1.156, 0.809, 18.375], [-2.499, 2.92, 19.847], [-2.501, 5.028, 21.317], [-0.674, 3.979, 18.378], [0.005, 3.16, 15.014], [-2.744, 1.59, 15.009], [-0.005, -0.003, 15.02], [-2.739, -1.581, 15.024], [-4.57, 1.583, 13.319], [-1.827, 3.167, 13.32], [-4.568, -1.583, 13.321], [-1.828, -0.0, 13.321], [-3.655, -0.0, 12.295], [-0.913, 1.583, 12.295], [-3.655, 3.165, 12.294], [-0.914, 4.749, 12.294], [0.0, 3.166, 11.025], [-2.741, 1.583, 11.025], [0.0, 0.0, 11.026], [-2.741, -1.583, 11.026], [-4.569, 1.583, 9.755], [-1.828, 3.166, 9.755], [-4.569, -1.583, 9.755], [-1.828, 0.0, 9.755], [-3.655, 0.0, 8.732], [-0.914, 1.583, 8.732], [-3.655, 3.166, 8.732], [-0.914, 4.748, 8.732], [0.0, 3.166, 7.03], [-2.741, 1.583, 7.03], [0.0, 0.0, 7.03], [-2.741, -1.583, 7.03]]}}], "notes_on_the_results": {"notes": ["in the slab's own method the sheet's conduction edge lies at +0.03 eV from the Fermi level, so with 0.1 eV of smearing electrons enter that band and hold the Fermi level there; the electron barrier uses HSE06's edge with its spin–orbit shift, which lies at +0.23 eV from that one"]}, "run_times": ["starting structure from the learned potential PET-MAD (37 atoms): 20 s on 16 vCPUs (AMD EPYC).", "r²SCAN+rVV10 relaxation in our DFT code (37 atoms): 120 s on 16 vCPUs (AMD EPYC).", "r²SCAN+rVV10 single point in our DFT code (37 atoms): 143 s on 16 vCPUs (AMD EPYC).", "r²SCAN+rVV10 single points on the whole and its two parts in our DFT code (37 atoms): 78 s on 16 vCPUs (AMD EPYC)."]}